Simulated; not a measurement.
{"formula": "K5RhO4", "space_group": "Pmmn", "property": "relaxed structure and formation energy", "method": {"name": "r²SCAN", "program": "dft", "known_error": "On oxides and halides in our tests, it missed measured formation enthalpies by 0.07 eV per atom and volumes by 1% on average. Its competing phases and elements may have used any of our builds. Put on one zero, their energies agreed within 0.13 meV per atom in nine of ten, but about one magnetic run in fifty ended in another state."}, "notes": ["The hull is built from a list of measured and predicted phases of these elements, in the same method. Most of those were relaxed by a learned potential and then loosely by DFT, which in a few left the potential's cell as it was.", "In our tests the cohesive energies of 22 transition metals missed by 0.4 eV per atom on average, and a compound carries its elements' errors in proportion.", "A label such as K1 counts that element's sites, in the structure's order.", "The formation energy is relative to bcc K, fcc Rh and O₂ molecules.", "Our list of phases has no other structure of this formula, so none was compared.", "Its gap is called direct or indirect in the zone of the magnetic cell, which is twice as large as the crystal's primitive cell and folds its bands.", "The calculation leaves out spin–orbit coupling, which is strong on Rh, and can change or remove the moments, and with them the order and any gap.", "r²SCAN can choose the wrong magnetic order, or give one to a crystal that really has none."], "caution": "Some of these results are doubtful; see the notes after them.", "structure": {"origin_choice": 2, "cell": {"a": 8.715, "b": 9.009, "c": 4.557}, "sites": [["K", "2a", 0.25, 0.25, 0.0221], ["K", "8g", 0.0715, 0.5654, 0.7426], ["Rh", "2b", 0.25, 0.75, 0.2385], ["O", "4e", 0.25, 0.5212, 0.2344], ["O", "4f", 0.5305, 0.25, 0.7679]], "relaxed_in": "r²SCAN", "before_relaxation": {"source": "a calculated one from the Alexandria database", "space_group": "Pmmn", "origin_choice": 2, "cell": {"a": 8.936, "b": 9.172, "c": 4.613}, "sites": [["K", "2a", 0.25, 0.25, 0.0228], ["K", "8g", 0.0731, 0.567, 0.7414], ["Rh", "2b", 0.25, 0.75, 0.235], ["O", "4e", 0.25, 0.5223, 0.2309], ["O", "4f", 0.5314, 0.25, 0.7731]]}}, "values": {"formation_energy_eV_per_atom": -1.228, "energy_above_hull_meV_per_atom": 23, "cohesive_energy_eV_per_atom": 3.33, "band_gap_eV": 0.68, "gap_is_direct": false, "least_direct_gap_eV": 0.7, "density_g_per_cm3": 3.36, "volume_Å3_per_atom": 17.89, "magnetic_order": "antiferromagnetic", "kind_of_order_is_decided_in_this_method": true, "net_moment_μB_per_formula_unit": 0.0, "dimensions_of_bonding": 3, "is_polar": false, "nearest_neighbours_Å": {"Rh–O": 1.91, "K–O": 2.63}, "neighbours": {"K1": "4 O (2 at 2.63 and 2 at 2.70 Å) [KO₄, with angles of 99, 129 and 137°]", "K2": "6 O at 2.76 to 2.98 Å and 2 K at 2.80 and 2.91 Å", "Rh": "4 O (2 at 1.91 and 2 at 2.06 Å) [RhO₄ square]", "O1": "1 Rh at 2.06 Å and 7 K at 2.63 to 2.91 Å", "O2": "1 Rh at 1.91 Å and 7 K at 2.70 to 2.98 Å"}, "shortest_distances_of_other_pairs_Å": {"K–Rh": 3.21}, "lowest_mixture_of_other_formulas": [{"formula": "K4RhO4", "space_group": "C2/m", "share_of_atoms": 0.6, "formation_energy_eV_per_atom": -1.33, "structure_is_by_analogy": true}, {"formula": "K2O", "space_group": "Fm-3m", "share_of_atoms": 0.2, "formation_energy_eV_per_atom": -1.167, "structure_is_from": "the Materials Project"}, {"formula": "K3RhO2", "space_group": "Pnma", "share_of_atoms": 0.2, "formation_energy_eV_per_atom": -1.097, "structure_is_by_analogy": true}], "energy_above_that_mixture_meV_per_atom": 23}, "notes_on_the_results": {"notes": ["DFT reaches this structure both by itself and after a learned potential has taken the relaxation's first steps. No distortion of lower symmetry was looked for, except any that an order of spins or orbitals brings, so the crystal may be unstable against one.", "Without a U, the gap in r²SCAN of a compound with moments on an open d shell can be several times too narrow."]}, "run_times": {"relaxation_and_ground_state": ["The learned potential PET-MAD, first guess at the structure, which DFT may not use (20 atoms): 12 s on 4 vCPUs (AMD EPYC).", "r²SCAN single point, 5 runs (20 atoms): from 16 s (32 k-points, light settings) to 31 s (24 k-points, spin-polarised) on 4 vCPUs (Intel Xeon), summing to 2.1 min.", "r²SCAN single point, 8 runs (spin-polarised): from 15 s (40 atoms, 16 k-points, light settings) to 53 s (40 atoms, 64 k-points) on 16 vCPUs (Intel Xeon), summing to 3.8 min.", "r²SCAN relaxation, 5 runs (spin-polarised): from 12 s (20 atoms, 24 k-points, 7 steps) to 33 s (40 atoms, 64 k-points, 2 steps) on 16 vCPUs (Intel Xeon), summing to 2.2 min.", "r²SCAN single point with band energies, 3 runs (40 atoms, 64 k-points, spin-polarised): from 58 s (bands at 14 k-points) to 98 s (bands at 66 k-points) on 16 vCPUs (Intel Xeon), summing to 4.1 min.", "Together these used 2.8 vCPU-hours."]}}